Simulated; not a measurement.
{"formula": "Na2ScGaI6", "space_group": "R3", "property": "orbital make-up of the electronic states", "method": {"name": "r²SCAN+rVV10, with Löwdin's projections of the states", "program": "our DFT code", "known_error": "In our tests on 61 crystals, our DFT code and VASP agreed within 0.05 eV on a centre and 1 point on a share nine times in ten, but another choice of orbitals often changes a share by 10 to 60% of itself, and typically moves a centre by 0.1 eV, or by 0.3 for an early metal's d and 0.7 for a metal's p."}, "notes": ["Our DFT code projects the states on free atoms' orbitals, made orthogonal by Löwdin's method, and our own script averages over energy, so counts and shares are approximate.", "A shell's centre is the mean energy of the middle 80% of its filled states, over all its element's atoms, and its marks are the means around their 10% and 90% points. Its count includes its share of the bonds, so a formally empty shell has one too.", "Energies are from the valence-band top, and states are counted down to −17 eV. A shell may have gaps between its marks, so its centre is a mean and needn't be a level. Weight in a distant band can pull a mark far out, and the centre too.", "The shares of the highest filled and the lowest empty state are means over any states that are degenerate with them. Those within 0.3 eV can differ, since a flatter band nearby can outweigh that state.", "The rest of the states lies in shells that aren't named, such as most elements' outer s, or in no orbital, as between the atoms. Most metals' empty p shells aren't projected on, so their neighbours' counts and shares take in part of that weight.", "The d shell of Sc is wide enough to take in part of the neighbours' states, so its weight in the filled states can be too high.", "These states are calculated without spin–orbit coupling, which would split I 5p.", "The remaining notes are on the crystal's structure and ground state.", "The gap of a halide in r²SCAN+rVV10 is typically 25 to 35% too narrow, by our tests."], "structure": {"cell": {"a": 7.739, "c": 21.189}, "sites": [["Na", "3a", 0, 0, 0], ["Na", "3a", 0, 0, 0.4884], ["Sc", "3a", 0, 0, 0.6762], ["Ga", "3a", 0, 0, 0.1844], ["I", "9b", 0.0186, 0.3662, 0.4193], ["I", "9b", 0.0316, 0.6673, 0.2602]], "relaxed_in": "r²SCAN+rVV10", "starting_structure": "a calculated one from the Alexandria database"}, "values": {"filled_shells": {"Sc 3d": {"electrons_per_atom": 1.6, "centre_eV": null, "lower_mark_eV": null, "upper_mark_eV": -1.1}, "Ga 4s": {"electrons_per_atom": 1.9, "centre_eV": -3.33, "lower_mark_eV": -5.0, "upper_mark_eV": -0.1}, "Ga 4p": {"electrons_per_atom": 1.1, "centre_eV": null, "lower_mark_eV": null, "upper_mark_eV": -1.3}, "I 5p": {"electrons_per_atom": 5.4, "centre_eV": -1.9, "lower_mark_eV": -3.2, "upper_mark_eV": -0.9}}, "shares_within_0.3_eV_of_the_valence_band_top_percent": {"I 5p": 65, "Ga 4s": 28, "Sc 3d": 4, "Ga 4p": 1, "the rest": 3}, "shares_within_0.3_eV_of_the_conduction_band_bottom_percent": {"Sc 3d": 86, "I 5p": 7, "Ga 4p": 3, "the rest": 4}, "shares_of_the_highest_filled_state_percent": {"I 5p": 67, "Ga 4s": 29, "the rest": 4}, "shares_of_the_lowest_empty_state_percent": {"Sc 3d": 84, "Ga 4p": 9, "I 5p": 2, "the rest": 4}}, "ground_state": {"method": "r²SCAN+rVV10", "program": "our DFT code", "energy_above_hull_meV_per_atom": 64, "magnetic_order": "none"}, "notes_on_the_results": {"notes": ["Part of Sc 3d lies far down, among the s bands, which pull its lower mark down to −7.0 eV, and can pull its centre too, which comes out at −2.30 eV, so neither is given as a value.", "Part of Ga 4p lies far down, among the s bands, which pull its lower mark down to −12.1 eV, and can pull its centre too, which comes out at −3.91 eV, so neither is given as a value."]}, "run_times": {"this_property": ["Our DFT code, r²SCAN+rVV10 single point with density of states (10 atoms, 4×4×4 k-mesh, 9×9×9 k-mesh for the density of states): 76 s on 16 vCPUs (Intel Xeon)."]}}